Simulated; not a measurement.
{"fragment": "cyclo[CCHCHCHCH]", "formula": "C5H4", "face": "θ-CuAl₂(101)", "about": "Part of a network of reactions for the thermal atomic layer deposition of CuAl2 on itself. The slab was cut from the crystal at rev-vdW-DF2's lattice (a = 6.044, c = 4.870 Å), and is 6.3 Å thick, with its lowest 42% of atoms held and Al and Cu outermost. In rev-vdW-DF2 its surface energy is 20% above that of the lowest face that was tried, (001), at chemical potentials midway between those of the film's equilibria with its two neighbouring solids. In rev-vdW-DF2's tests of this slab with Cl, CO and an adatom, a finer k-mesh than the energies' moved an energy of adsorption by up to 0.03 eV (2.5%), a wider cell (where the site was the same) by 0.01 eV (1.1%), and more held layers by 0.11 eV (10.4%), where the percentages are of those energies' mean size. By rev-vdW-DF2's static energies this ending would take up more Al even at the film's Al-poor limit, so a lone fragment here binds to a face that would probably be partly covered. The film is taken to be this form of the crystal, though it may grow in another, or be amorphous.", "method": "Plane-wave PAW DFT. rev-vdW-DF2 made the structures and vibrations, from starts that learned potentials proposed, and r²SCAN+rVV10, optB88-vdW and RPBE are single points on those structures. optB88-vdW is close kin to rev-vdW-DF2, so their agreement shows little, and RPBE has no dispersion, so it binds large fragments too weakly. A star marks what is adsorbed. Each fragment is alone in its cell on a clean face, where a film that grows is crowded and rough. Energies are electronic, with no zero-point energy unless they say so. The slab is Al48Cu24, with its lowest 30 atoms held, in a cell of 1.41 nm² by 22.5 Å, with a dipole correction. Its k-mesh is 2×2 shifted for structures and 3×3 shifted for energies, which are extrapolated from a Gaussian smearing of 0.2 eV. Each energy had a search for lower electronic states. rev-vdW-DF2's also tested for a magnet, and the other methods have spin only where it found one. Free molecules and solids were relaxed in rev-vdW-DF2 too, in cells and meshes of their own, and each method has one cutoff for them and the slab. Atoms count as bonded within 1.22 times the sum of their covalent radii plus 0.1 Å, and hollows of different stacking aren't told apart. Wavenumbers are with the slab held still, so by the reduced mass the stretch of a bond to one of its atoms is too low, by up to about half where that atom is much the lighter.", "search": "The learned potential PET-MAD relaxed 112 starts, which were made by docking it at random sites. It then tried 96 changes to the lowest. Another learned potential relaxed 144 more starts. DFT relaxed 5 of the proposed structures.", "known_errors": ["Against 9 binding energies of H, O and small molecules on Ru, Rh and Ir, derived from measurements, the mean absolute error was 0.33 eV (29% of the mean size) in rev-vdW-DF2, 0.49 (43%) in r²SCAN+rVV10, 0.33 (29%) in optB88-vdW and 0.29 (25%) in RPBE. In rev-vdW-DF2, all of them were too strong. RPBE's error is mostly that of NH₃ and two alkanes, which it binds too weakly or not at all. In rev-vdW-DF2, 7 differences between them of over 0.2 eV (0.61 on average) were 25% off, and 100% had the right sign. So rev-vdW-DF2 missed our pass mark (0.2 eV and 25%, with differences under 50% off and 85% right in sign). Trends between faces are barely tested. No measured case had a halogen, a precursor or a large ligand, or was on Mo or a compound.", "A random 75 early fragments were searched again, about three times as hard and from another seed. In rev-vdW-DF2 that found a state over 0.1 eV lower (3% of a mean formation energy) in 6 of them, by at most 0.8 eV. The larger ones among them had had about 50 to 65 starts on PET-MAD, where later ones have 112."], "formation_energy_eV": {"reaction": "5 CH4(g) → cyclo[CCHCHCHCH]* + 8 H2(g)", "rev-vdW-DF2": 5.74, "r²SCAN+rVV10": 6.46, "optB88-vdW": 5.65, "RPBE": 7.06, "range": "1.41 eV, 23% of their mean size (0.81 eV without RPBE)", "signs": "agree"}, "in_rev-vdW-DF2": {"bonded": "C to 1 Al and 1 Cu; C to 1 Al", "bonds_to_the_slab_Å": {"C1–Al(s)": [1.97], "C1–Cu(s)": [2.19], "C2–Al(s)": [2.16]}, "own_bonds_Å": {"C1–C2": 1.49, "C2–H3": 1.1, "C2–C4": 1.44, "C4–H5": 1.09, "C4–C6": 1.38, "C6–H7": 1.09, "C1–C8": 1.42, "C6–C8": 1.43, "C8–H9": 1.09}, "bader_charge_e": -1.31, "bader_charges_e": {"C1": -0.79, "C2": -0.48, "H3": 0.04, "C4": -0.05, "H5": 0.04, "C6": -0.05, "H7": 0.03, "C8": -0.08, "H9": 0.03}, "work_function_eV": {"clean": 4.6, "with_it": 4.53}, "d_band_centre_of_the_bonded_atoms_when_clean_eV": -3.3, "largest_move_of_a_slab_atom_Å": 0.4, "wavenumbers_cm-1": "73 93 173 194 234 296 575 605 712 752 816 822 838 887 991 1010 1054 1088 1173 1243 1324 1368 1455 3003 3088 3109 3127", "poses_and_their_eV_above_it_on_the_structures_mesh": [["C to 1 Al and 1 Cu; C to 1 Al", 0.0], ["C to 1 Al and 1 Cu; C to 1 Al", 0.04], ["C to 1 Al and 1 Cu; C to 1 Cu; C to 1 Al (×2)", 0.05], ["C to 1 Al and 1 Cu; C to 1 Al", 0.18]], "structure_Å": "C1 0.00 0.00 1.34; C2 1.36 0.51 1.65; H3 1.56 1.59 1.67; C4 1.89 -0.33 2.70; H5 2.85 -0.18 3.19; C6 0.99 -1.35 2.96; H7 1.13 -2.17 3.66; C8 -0.16 -1.16 2.13; H9 -1.05 -1.80 2.14; Cu(s) 0.24 -1.43 -0.31; Al(s) -1.16 0.86 -0.01; Al(s) 2.26 0.28 -0.30"}, "run_times": ["a search for a fragment's poses with the learned potential PET-MAD (81 atoms): 757 s on 16 vCPUs (Intel Xeon).", "relaxations with a learned potential, and not DFT (81 atoms): 28 s on one shared H100.", "rev-vdW-DF2 relaxation of a slab, 6 runs (72 to 81 atoms): 53 to 190 s each on 16 vCPUs (AMD EPYC, Intel Xeon).", "rev-vdW-DF2 single point on a slab, with a search for lower electronic states, 4 runs (72 to 81 atoms): 18 to 910 s each on 16 vCPUs (AMD EPYC, Intel Xeon).", "r²SCAN+rVV10 single point on a slab, with a search for lower electronic states, 2 runs (72 to 81 atoms): 152 to 183 s each on 16 vCPUs (AMD EPYC, Intel Xeon).", "optB88-vdW single point on a slab, with a search for lower electronic states, 2 runs (72 to 81 atoms): 28 to 51 s each on 16 vCPUs (AMD EPYC).", "RPBE single point on a slab, with a search for lower electronic states, 2 runs (72 to 81 atoms): 21 to 61 s each on 16 vCPUs (AMD EPYC, Intel Xeon).", "rev-vdW-DF2 force constants of an adsorbate by finite differences in the DFT code, 2 runs (81 atoms): 343 to 1,326 s each on 16 vCPUs (AMD EPYC, Intel Xeon)."]}